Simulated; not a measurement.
{"material": "amorphous SiO₂/largely crystalline HfO₂ with an oxide layer of 75% Lu and 25% Pm", "family": "dipole layers between amorphous silica and largely crystalline hafnia", "design": {"dopant": "Pm", "codopant": "Lu", "share": 75}, "added_cations_1e14_per_cm2": {"Lu": 5.44, "Pm": 1.81}, "method": "Learned potentials made this structure. NEP89 quenched the two films, and PET-MAD relaxed them, and then, with every mass set to 25 u, melted the middle of the stack at 5000 K, held it at 3200 K for 4.5 ps, cooled it to 1400 K in 9 ps and then to 100 K, and relaxed it. r²SCAN in our DFT code at 500 eV (PAW, Γ point, dipole correction) then relaxed it for up to 12 steps, towards 0.12 eV/Å. Atoms tagged 0 stayed where the potentials put them, and those tagged 2 moved as one body. The undoped stacks' and crystalline oxides' values were calculated beforehand in our DFT code, with the same PAW files. A threshold shift is the vacuum step of a blank, which is the same stack with a layer of HfO₂, less this stack's. The learned potential is poor for open 4f shells, so it melted La in place of Pm, and only the DFT relaxation tells the two apart. There Pm is trivalent, with its 4f electrons held in the core, so their levels are left out of the gap.", "check_against_measurements": "This method missed its check: for six elements, differences between mean shifts were 0.32 V off, where 0.25 was allowed and predicting no change gives 0.44. That supports a large change's direction, and not its size. The other quantities are unchecked. No measured shift was compared for Lu. No measured shift was compared for Pm.", "limits": "There is no silicon channel, gate metal or fixed charge, and the layer was put at the interface by hand. The potentials have no explicit long-range electrostatics. PET-MAD's energies favour large dipoles more than r²SCAN's do, so it probably exaggerates differences between layers. The slab's free faces can set its gap. The melt's height is fixed by an assumed volume for each oxide, which the added thickness mostly repeats.", "note": "This is one small glass. Its step scatters from glass to glass by 0.6 to 1.2 V, depending on the layer, so only the mean of many is a prediction. A state's shares are as our DFT code divides it among the atoms, and another division would give other shares.", "caution": "Some of these results are doubtful; see the notes after them.", "zero_of_the_shifts": "The blank only adds HfO₂ to HfO₂, which should shift nothing, yet its vacuum step lies 0.26 ± 0.05 V from that of the stack with no layer, for an unknown cause. So the zero of these shifts is unsure by about that much, and those from the blank were mostly more negative than the measured ones.", "threshold_shift_of_all_cells_V": {"mean": -0.288, "standard_error": 0.068, "cells": 128, "mean_from_the_stack_with_no_layer": -0.024}, "r2SCAN": {"vacuum_step_hafnia_less_silica_eV": 0.008, "slab_gap_eV": 3.976, "highest_filled_state_shares": {"O": 0.95, "Si": 0.0, "Hf": 0.05, "Lu": 0.0, "Pm": 0.0}, "lowest_empty_state_shares": {"O": 0.45, "Si": 0.0, "Hf": 0.54, "Lu": 0.0, "Pm": 0.0}, "threshold_shift_V": -0.924, "largest_force_left_eV_per_angstrom": 0.11, "dopants": {"Lu": {"effective_coordination_number": 4.86, "oxygen_bond_angstrom": 2.205, "share_of_its_oxygens_on_Si": 0.69, "share_of_its_oxygens_on_Hf": 0.45}, "Pm": {"effective_coordination_number": 5.93, "oxygen_bond_angstrom": 2.403, "share_of_its_oxygens_on_Si": 0.58, "share_of_its_oxygens_on_Hf": 0.67}}, "Si_O_Si_bridges": 35, "oxygens_on_one_Si": 26, "O_O_bonds": 0}, "structure_from_the_learned_potentials": {"cell_angstrom": [10.5, 10.5, 30.0], "elements": "O O O O O O O O O O Si O O Si O Si O Si Si Si O O Si O Si Si O O O O O O O O O Si Si Si Si O O O O Si Si Si Si O O O O O O Si O Si Si Si O Si Si O O O Si O O O O O O O O O Hf O O Hf O O O O Hf Hf O Hf Hf O O O O O O O Hf Hf Hf O O O Hf O O O O Hf O O O O O Hf Hf O O O O Hf O O O Hf Hf O O Hf Hf O O O Hf O Hf O O Hf Hf O Hf O Hf O O O O O O O Lu O O Lu O Lu O Pm O O O Lu Pm O Lu Lu", "tags": "11111101011001100110110011000111111010000000110010101101010001010100000021221212222211112112111112211221111222121222221121212211222221111121221111111111111111111111", "positions_angstrom": [[4.058, 5.858, 10.847], [3.988, 2.667, 16.149], [9.663, 10.025, 11.336], [1.58, 10.478, 10.458], [7.285, 2.527, 14.36], [1.699, 5.013, 11.292], [4.453, 9.65, 7.192], [3.474, 6.56, 16.464], [8.537, 1.467, 6.743], [9.193, 6.429, 11.435], [1.682, 1.666, 13.073], [7.376, 3.233, 5.43], [0.946, 4.693, 7.432], [2.396, 2.771, 15.875], [5.472, 0.196, 11.007], [6.876, 3.673, 9.354], [5.668, 2.308, 6.955], [9.071, 9.567, 19.453], [0.993, 3.646, 10.748], [7.638, 4.477, 6.471], [7.451, 4.73, 10.411], [6.973, 2.121, 9.872], [7.037, 1.801, 6.215], [3.736, 7.984, 9.251], [6.084, 8.153, 16.109], [0.078, 10.366, 9.959], [4.227, 7.091, 6.844], [0.634, 2.072, 7.023], [2.06, 8.692, 7.325], [5.64, 7.732, 11.231], [3.075, 0.97, 12.667], [0.397, 0.747, 13.407], [8.177, 0.236, 13.526], [9.907, 3.926, 10.67], [2.039, 7.598, 11.492], [10.15, 5.696, 7.456], [6.677, 4.035, 14.247], [1.544, 3.213, 7.761], [5.978, 0.838, 9.602], [6.539, 0.26, 5.838], [0.088, 8.867, 9.158], [5.784, 6.479, 8.821], [7.687, 3.846, 7.969], [4.573, 2.698, 8.081], [0.758, 5.397, 16.75], [4.879, 7.033, 10.032], [0.469, 8.68, 7.576], [9.09, 5.178, 6.33], [2.214, 9.243, 15.718], [5.279, 3.87, 8.996], [4.618, 8.84, 16.584], [10.352, 9.984, 6.8], [1.194, 2.556, 11.854], [9.634, 10.307, 13.059], [9.738, 0.863, 8.93], [2.736, 6.16, 11.801], [5.798, 6.813, 7.213], [9.01, 5.244, 10.412], [4.536, 1.378, 9.037], [9.944, 0.983, 7.33], [3.575, 8.362, 7.662], [3.329, 6.25, 13.323], [6.461, 5.6, 6.384], [1.988, 4.274, 16.375], [6.073, 9.755, 7.055], [1.949, 1.445, 16.72], [9.519, 5.755, 8.949], [6.605, 8.215, 6.903], [3.15, 3.108, 7.42], [6.627, 10.364, 8.471], [1.504, 2.949, 9.349], [10.481, 7.232, 7.058], [4.708, 1.339, 22.752], [10.115, 8.823, 13.593], [1.206, 8.06, 24.142], [1.203, 9.314, 22.559], [7.604, 2.014, 17.054], [6.454, 5.475, 23.042], [2.941, 9.645, 18.499], [1.208, 6.588, 22.754], [6.454, 4.101, 24.512], [8.202, 9.316, 22.559], [9.955, 5.477, 23.042], [4.707, 2.808, 24.144], [5.562, 7.442, 14.71], [1.848, 2.534, 20.713], [8.147, 4.417, 20.468], [0.982, 3.77, 19.526], [8.205, 6.591, 22.752], [0.973, 1.134, 19.653], [0.464, 6.717, 15.864], [1.208, 4.062, 22.562], [2.935, 5.103, 20.959], [6.426, 5.643, 20.853], [3.446, 7.91, 14.807], [1.335, 9.592, 20.077], [1.224, 5.703, 20.117], [2.957, 1.661, 24.57], [2.955, 4.102, 24.52], [8.577, 3.038, 19.143], [6.815, 1.77, 19.133], [9.95, 1.662, 24.569], [2.957, 6.912, 24.57], [9.899, 5.47, 20.936], [6.537, 3.066, 20.707], [4.83, 4.218, 20.269], [4.429, 5.803, 18.857], [6.455, 9.352, 24.517], [8.206, 1.344, 22.743], [4.705, 6.59, 22.75], [4.958, 8.254, 19.488], [9.953, 0.226, 23.043], [4.599, 10.13, 20.033], [6.454, 6.91, 24.569], [9.955, 6.912, 24.568], [4.711, 9.315, 22.557], [4.702, 4.063, 22.561], [2.955, 0.226, 23.042], [2.888, 0.146, 20.976], [9.943, 9.846, 20.819], [1.204, 1.339, 22.759], [6.628, 7.034, 19.237], [4.707, 8.06, 24.142], [9.555, 0.285, 16.021], [2.956, 9.353, 24.511], [8.205, 2.81, 24.138], [3.368, 7.513, 18.253], [10.385, 9.26, 18.438], [8.205, 4.068, 22.556], [6.46, 1.659, 24.567], [8.204, 8.06, 24.143], [9.954, 4.104, 24.513], [6.458, 0.223, 23.041], [3.666, 2.612, 20.074], [1.403, 6.068, 18.143], [7.631, 0.674, 15.527], [3.876, 0.343, 16.74], [5.101, 0.709, 18.327], [1.205, 2.812, 24.146], [3.82, 9.022, 13.265], [2.956, 5.474, 23.047], [9.95, 9.353, 24.514], [2.031, 7.664, 19.946], [6.34, 4.56, 15.781], [6.269, 0.402, 20.691], [9.983, 4.378, 16.892], [7.283, 9.203, 16.01], [7.983, 8.387, 19.548], [3.44, 9.692, 11.361], [8.005, 5.61, 18.835], [5.367, 0.564, 15.334], [4.536, 4.67, 16.894], [1.946, 2.642, 14.336], [10.479, 7.935, 11.673], [6.37, 7.032, 17.243], [10.199, 1.778, 17.8], [8.401, 0.434, 18.943], [7.396, 5.273, 13.522], [5.8, 3.65, 18.407], [5.66, 6.251, 12.877], [5.344, 1.477, 13.185], [5.289, 3.88, 13.36], [0.152, 8.876, 15.952], [7.863, 4.202, 17.244]]}, "structure_after_r2SCAN": {"cell_angstrom": [10.5, 10.5, 30.0], "elements": "O O O O O O O O O O Si O O Si O Si O Si Si Si O O Si O Si Si O O O O O O O O O Si Si Si Si O O O O Si Si Si Si O O O O O O Si O Si Si Si O Si Si O O O Si O O O O O O O O O Hf O O Hf O O O O Hf Hf O Hf Hf O O O O O O O Hf Hf Hf O O O Hf O O O O Hf O O O O O Hf Hf O O O O Hf O O O Hf Hf O O Hf Hf O O O Hf O Hf O O Hf Hf O Hf O Hf O O O O O O O Lu O O Lu O Lu O Pm O O O Lu Pm O Lu Lu", "tags": "11111101011001100110110011000111111010000000110010101101010001010100000021221212222211112112111112211221111222121222221121212211222221111121221111111111111111111111", "positions_angstrom": [[3.989, 5.695, 10.616], [4.281, 2.33, 15.646], [9.831, 9.973, 11.292], [1.7, 10.455, 10.284], [7.396, 2.204, 14.048], [1.668, 4.886, 11.353], [4.453, 9.65, 7.192], [3.8, 6.284, 16.158], [8.537, 1.467, 6.743], [9.157, 6.438, 11.404], [1.758, 1.565, 12.918], [7.376, 3.233, 5.43], [0.946, 4.693, 7.432], [2.67, 2.513, 15.618], [5.538, 0.154, 10.998], [6.876, 3.673, 9.354], [5.668, 2.308, 6.955], [9.399, 9.262, 19.096], [0.923, 3.565, 10.748], [7.638, 4.477, 6.471], [7.409, 4.77, 10.392], [6.98, 2.121, 9.853], [7.037, 1.801, 6.215], [3.736, 7.984, 9.251], [6.358, 7.859, 15.795], [0.161, 10.384, 9.922], [4.227, 7.091, 6.844], [0.634, 2.072, 7.023], [2.06, 8.692, 7.325], [5.531, 7.623, 11.228], [3.177, 1.003, 12.437], [0.67, 0.47, 13.368], [8.393, -0.011, 13.374], [9.852, 3.898, 10.625], [2.148, 7.473, 11.422], [10.15, 5.696, 7.456], [6.903, 3.737, 13.934], [1.544, 3.213, 7.761], [5.978, 0.838, 9.602], [6.539, 0.26, 5.838], [0.088, 8.867, 9.158], [5.784, 6.479, 8.821], [7.687, 3.846, 7.969], [4.573, 2.698, 8.081], [1.097, 5.068, 16.44], [4.815, 6.958, 9.993], [0.469, 8.68, 7.576], [9.09, 5.178, 6.33], [2.412, 8.848, 15.656], [5.279, 3.87, 8.996], [4.909, 8.553, 16.32], [10.352, 9.984, 6.8], [0.989, 2.376, 11.778], [9.872, 10.096, 13.004], [9.738, 0.863, 8.93], [2.793, 6.008, 11.708], [5.798, 6.813, 7.213], [8.986, 5.237, 10.409], [4.536, 1.378, 9.037], [9.944, 0.983, 7.33], [3.575, 8.362, 7.662], [3.518, 6.074, 13.157], [6.461, 5.6, 6.384], [2.428, 4.013, 16.221], [6.073, 9.755, 7.055], [2.238, 1.208, 16.486], [9.519, 5.755, 8.949], [6.605, 8.215, 6.903], [3.15, 3.108, 7.42], [6.627, 10.364, 8.471], [1.504, 2.949, 9.349], [10.481, 7.232, 7.058], [5.071, 1.1, 22.362], [10.326, 8.58, 13.424], [1.569, 7.821, 23.752], [1.566, 9.075, 22.168], [7.975, 1.774, 16.729], [6.818, 5.236, 22.651], [3.316, 9.415, 18.211], [1.571, 6.35, 22.364], [6.817, 3.862, 24.122], [8.565, 9.077, 22.169], [10.318, 5.238, 22.651], [5.07, 2.569, 23.753], [5.801, 7.224, 14.383], [2.176, 2.22, 20.304], [8.514, 4.156, 20.082], [1.349, 3.522, 19.183], [8.568, 6.352, 22.361], [1.269, 0.845, 19.248], [0.78, 6.321, 15.474], [1.572, 3.824, 22.172], [3.318, 4.897, 20.585], [6.785, 5.387, 20.472], [3.656, 7.677, 14.593], [1.679, 9.325, 19.743], [1.572, 5.441, 19.777], [3.32, 1.422, 24.179], [3.318, 3.863, 24.13], [8.958, 2.748, 18.8], [7.17, 1.511, 18.807], [10.314, 1.423, 24.179], [3.32, 6.673, 24.179], [10.238, 5.229, 20.557], [6.894, 2.813, 20.352], [5.167, 3.96, 19.911], [4.773, 5.544, 18.51], [6.818, 9.113, 24.127], [8.569, 1.105, 22.353], [5.069, 6.352, 22.36], [5.33, 7.992, 19.13], [10.316, -0.013, 22.652], [4.975, 9.838, 19.748], [6.817, 6.671, 24.178], [10.318, 6.673, 24.177], [5.075, 9.076, 22.166], [5.066, 3.824, 22.17], [3.318, -0.013, 22.651], [3.23, -0.068, 20.599], [10.284, 9.555, 20.446], [1.568, 1.1, 22.368], [6.954, 6.732, 18.86], [5.07, 7.821, 23.751], [9.822, -0.048, 15.773], [3.319, 9.114, 24.12], [8.568, 2.571, 23.748], [3.71, 7.275, 17.929], [10.701, 8.903, 18.091], [8.569, 3.829, 22.166], [6.823, 1.42, 24.176], [8.568, 7.822, 23.752], [10.317, 3.865, 24.123], [6.821, -0.016, 22.651], [3.989, 2.376, 19.677], [1.641, 5.833, 17.813], [7.859, 0.358, 15.3], [4.163, 0.06, 16.534], [5.453, 0.443, 18.035], [1.568, 2.573, 23.756], [3.916, 9.057, 13.228], [3.319, 5.235, 22.656], [10.314, 9.114, 24.124], [2.389, 7.413, 19.59], [6.625, 4.282, 15.459], [6.648, 0.133, 20.355], [10.379, 3.967, 16.539], [7.589, 8.869, 15.744], [8.308, 8.088, 19.181], [3.53, 9.609, 11.299], [8.36, 5.329, 18.44], [5.691, 0.225, 15.151], [4.83, 4.391, 16.577], [1.992, 2.566, 14.16], [10.583, 7.841, 11.438], [6.658, 6.693, 16.874], [10.456, 1.456, 17.444], [8.748, 0.135, 18.572], [7.666, 4.94, 13.207], [6.128, 3.363, 18.055], [5.89, 5.948, 12.655], [5.366, 1.292, 13.179], [5.464, 3.681, 13.106], [0.35, 8.49, 15.793], [8.216, 3.932, 16.864]]}, "notes_on_the_results": {"known_limit": "Where our DFT code holds a lanthanide's 4f shell in the core, it uses pslibrary's PAW files with an added f projector. That projector was set by agreement with VASP, so a repeat in VASP isn't wholly independent. "}, "run_times": ["melt and quench of 2 cells with the learned potential PET-MAD, 64 runs (164 atoms): 2,552 to 5,030 s each on 4 vCPUs (AMD EPYC, Intel Xeon).", "r²SCAN relaxation in our DFT code, 128 runs (164 atoms): 147 to 1,136 s each on 16 vCPUs (AMD EPYC, Intel Xeon).", "HSE06 single point in our DFT code, 4 runs (164 atoms): 464 to 1,301 s each on 16 vCPUs (AMD EPYC, Intel Xeon)."]}